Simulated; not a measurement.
{"material": "A free film of monoclinic (P2₁/c) Hf0.5Zr0.5O2 with (-101) faces, 8 layers of cations thick, at +1.5% biaxial strain, bare", "series": ["A free film of monoclinic (P2₁/c) Hf0.5Zr0.5O2 with (-101) faces, 8 layers of cations thick, bare. What changes is the strain.", "A free film of a compound in the phase monoclinic (P2₁/c) with (-101) faces, 8 layers of cations thick, at +1.5% biaxial strain, bare. What changes is the compound.", "A free film of Hf0.5Zr0.5O2 with faces that come from the fluorite cube's {110}, 8 layers of cations thick, at +1.5% biaxial strain, bare. What changes is the phase and its face."], "method": "Plane-wave PAW DFT in VASP 6.6.1, with static nuclei and a 600 eV cutoff, on a neutral periodic film of Hf8Zr8O32 with 14 Å of vacuum and a dipole correction. It was cut from the crystal's r²SCAN+rVV10 structure (indexed on a cell of 5.107, 5.209 and 5.268 Å at 90.0°, 99.2° and 90.0°), with a face of 5.287 × 6.827 Å at 90.0°. Hf and Zr fill alternate planes, which cross the film. Energies are on a 2×1 k-mesh that is shifted off Γ. Levels are on a 2×2 one with Γ, which can miss a band's edge, and so are HSE06's energies, as differences from r²SCAN+rVV10's. One-shot HSE06 is HSE06's energy and levels on r²SCAN+rVV10's orbitals, without self-consistency. There is no vibrational energy, substrate or electrode. The learned potential PET-MAD, with an electrostatic term of ours, relaxed 464 arrangements of a face on 2 cuts between the layers of cations, with the inside held, and then 18 whole films. It also relaxed 12 starts made from the forms that like films take at another thickness or strain, in a smaller cell or in a like compound, or from its own with Hf and Zr exchanged. With steps from PET-MAD, r²SCAN+rVV10 relaxed 2 structures, and this is the lowest that keeps the phase. The others ended +0.07 eV from it. No larger cell was searched, and no other phase unless this film or a like one fell into it. Every atom was free, with no symmetry. The other functionals' values are single points on that structure and on its crystal's. By our own marks, a film keeps its phase if at most a twentieth of its middle layers' bonds break, as few are new, and as vectors they lie within 0.42 Å of the crystal's on average. A bond that moves by over 1.2 Å counts as broken.", "known_errors": ["r²SCAN+rVV10's bare surface energies, as means over Wulff shapes, against 17 measured on oxides, nearly all by calorimetry on powders: 28% off on average (our mark is 25%), and 7 are too large in size; the changes between them are 79% off (mark 50%), and 37 of 49 go the right way. This missed our marks. The measurements disagree too: monoclinic ZrO2 has 3.45 J/m² by its heat of solution (Radha et al., 2009), and 1.93 by that of adsorbing water (Drazin and Castro, 2015).", "r²SCAN+rVV10's shifts of the outer atoms, against 18 from diffraction on TiO2, Al2O3, MgO and ZnO: 64% off on average (our mark is 40%), and 12 are too large in size; 16 of 18 have the right sign. This missed our marks.", "The crystals' ionisation energies in HSE06, one-shot or self-consistent, against 9 from photoemission on oxides and GaN: 7% off on average (our mark is 10%), and 3 are too large in size; the changes between them are 71% off (mark 50%), and 24 of 27 go the right way. This missed our marks.", "A search with twice the effort, from another seed, found a lower form, by over 0.02 J/m², in 0 of 40 bare films that keep their phase. The largest gain was 0.00 J/m², or 0% of their mean surface energy.", "The records give the forms so found, but a film with no such start may have missed as much.", "In PBEsol, Quantum ESPRESSO's energies for each area differ from VASP's by 1.1% on average, in 82 of our bare films.", "On average over the 306 of our bare Hf0.5Zr0.5O2 films that had both, one-shot HSE06 differs from self-consistent HSE06 by 0.2% in the energy for each area, +0.05 eV (+0.6%) in the ionisation energy and +0.13 eV (+2.4%) in the gap."], "thickness_at_the_crystal's_density_nm": 1.55, "r²SCAN+rVV10_phase": "Of the 78 bonds that its middle has as cut, it has broken 0, and it has made 0 new. As vectors they lie 0.18 Å from the crystal's. The coordination there is 6.9. So it keeps its phase.", "energies": {"about": "The film's energy over that of its crystal under the same strain, for the area of its two faces, so it's their mean.", "surface_energy_J_per_m2": {"r²SCAN+rVV10": 1.651, "r²SCAN": 1.457, "PBEsol": 1.328, "LDA": 1.487, "one-shot HSE06": 1.343, "HSE06": 1.339, "spread_as_percent_of_the_main_value": 20}, "the_compound's_usual_phase": "monoclinic (P2₁/c)", "the_film's_energy_over_that_phase's_crystal_meV_per_cation": {"r²SCAN+rVV10": 483.2, "r²SCAN": 425.6, "PBEsol": 397.0, "LDA": 458.6, "one-shot HSE06": 401.9, "HSE06": 401.0}, "its_own_crystal's_part_of_that_meV_per_cation": {"r²SCAN+rVV10": 18.2, "r²SCAN": 15.3, "PBEsol": 23.0, "LDA": 40.0, "one-shot HSE06": 23.8, "HSE06": 23.9}}, "r²SCAN+rVV10_stress": {"about": "The film's stress beyond its crystal's, as the mean of its two faces. It's positive where a face would shrink, and x is along the cell's first axis.", "surface_stress_N_per_m": {"xx": -4.14, "yy": 1.45, "xy": -0.02}, "the_crystal's_own_GPa": {"xx": 5.89, "yy": 5.41, "xy": 0.02}}, "levels_eV": {"the_top's_vacuum_over_the_bottom's": {"r²SCAN+rVV10": 0.0, "r²SCAN": 0.0, "PBEsol": 0.0, "LDA": 0.0, "HSE06": 0.0}, "about_the_edges": "Against the vacuum beside each face. The film's own edges are its last filled and first empty levels, wherever in the film they lie. The crystal's edges are those of the bulk, placed by the mean potential at the middle layers' cations, so they leave out surface states and confinement.", "the_film's_own_edges": {"r²SCAN+rVV10": {"top": {"ionisation_energy": 6.63, "electron_affinity": 2.07}, "bottom": {"ionisation_energy": 6.63, "electron_affinity": 2.07}, "gap": 4.57}, "one-shot HSE06": {"top": {"ionisation_energy": 7.38, "electron_affinity": 1.59}, "bottom": {"ionisation_energy": 7.38, "electron_affinity": 1.59}, "gap": 5.79}, "HSE06": {"top": {"ionisation_energy": 7.31, "electron_affinity": 1.64}, "bottom": {"ionisation_energy": 7.31, "electron_affinity": 1.63}, "gap": 5.68}}, "the_crystal's_edges": {"r²SCAN+rVV10": {"top": {"ionisation_energy": 6.61, "electron_affinity": 2.25}, "bottom": {"ionisation_energy": 6.6, "electron_affinity": 2.25}, "gap": 4.35}, "one-shot HSE06": {"top": {"ionisation_energy": 7.34, "electron_affinity": 1.8}, "bottom": {"ionisation_energy": 7.34, "electron_affinity": 1.8}, "gap": 5.54}, "HSE06": {"top": {"ionisation_energy": 7.27, "electron_affinity": 1.83}, "bottom": {"ionisation_energy": 7.27, "electron_affinity": 1.83}, "gap": 5.44}}}, "r²SCAN+rVV10_structure": {"about": "Coordinations are Hoppe's effective ones, with their weighted bond lengths. An anion's charge is Bader's, with its hydrogens'. A face's anions are those down to 1.2 Å under its outer layer of cations.", "space_group_within_0.05_A": "P2_1", "its_cut_leaves_two_like_faces": true, "the_crystal": {"coordination": 6.7, "bond_A": 2.144, "bader_charge_e": 2.67, "anions": ["4 O on 3 cations at 2.10 Å, -1.31 e", "4 O on 4 cations at 2.21 Å, -1.36 e"]}, "layers_of_cations_from_the_top": {"coordination": [4.8, 6.7, 7.0, 6.7, 6.7, 7.0, 6.7, 4.8], "bond_A": [2.042, 2.141, 2.17, 2.141, 2.141, 2.17, 2.141, 2.042], "bader_charge_e": [2.58, 2.65, 2.66, 2.67, 2.67, 2.66, 2.65, 2.58]}, "spacings_between_them_A": [1.702, 1.816, 1.977, 1.852, 1.977, 1.816, 1.702], "their_changes_from_the_crystal's_percent": [-12.5, -6.2, 1.7, -4.3, 1.7, -6.2, -12.5], "each_face's_anions_and_any_foreign_ones_inside": {"top": ["1 O on 2 cations at 2.00 Å, -1.29 e", "3 O on 3 cations at 2.11 Å, -1.31 e"], "bottom": ["1 O on 2 cations at 2.00 Å, -1.29 e", "3 O on 3 cations at 2.11 Å, -1.31 e"]}, "cell_A": [[5.287, 0.0, 0.0], [0.0, 6.827, 0.0], [0.0, 0.0, 28.8]], "fractional_positions": {"O": "0.4894 0.5612 0.7566; 0.7454 0.0960 0.7366; 0.2746 0.0506 0.7263; 0.8934 0.7796 0.7002; 0.7765 0.3752 0.6723; 0.4017 0.7077 0.6685; 0.2488 0.3302 0.6650; 0.6215 0.0568 0.6395; 0.0972 0.9074 0.6226; 0.7463 0.6228 0.6031; 0.2619 0.5549 0.5908; 0.8575 0.2977 0.5682; 0.3615 0.1495 0.5650; 0.7555 0.8873 0.5385; 0.2407 0.8225 0.5281; 0.6341 0.5620 0.5020; 0.1339 0.3970 0.4979; 0.7407 0.1365 0.4719; 0.2555 0.0718 0.4615; 0.8615 0.8097 0.4350; 0.3572 0.6615 0.4319; 0.7618 0.4043 0.4092; 0.2464 0.3363 0.3969; 0.5973 0.0518 0.3773; 0.1216 0.9023 0.3605; 0.7488 0.6290 0.3350; 0.9020 0.2515 0.3316; 0.2765 0.5839 0.3278; 0.3933 0.1797 0.2998; 0.7747 0.9086 0.2737; 0.2454 0.8632 0.2634; 0.9889 0.3979 0.2434", "Hf": "0.5382 0.8202 0.7247; 0.0413 0.6018 0.6515; 0.5430 0.3375 0.6069; 0.0373 0.1042 0.5249; 0.5372 0.8548 0.4751; 0.0430 0.6215 0.3931; 0.5414 0.3573 0.3485; 0.0382 0.1390 0.2753", "Zr": "0.5000 0.3093 0.7212; 0.9832 0.0821 0.6762; 0.4590 0.8537 0.5947; 0.9631 0.5979 0.5394; 0.4631 0.3610 0.4606; 0.9590 0.1053 0.4053; 0.4832 0.8771 0.3238; 0.0001 0.6498 0.2788"}}, "run_times": ["a crystal's r²SCAN+rVV10 relaxation in VASP, with steps from PET-MAD, 5 runs (12 to 24 atoms): 246 to 776 s each on 16 vCPUs (AMD EPYC, Intel Xeon).", "a crystal's r²SCAN+rVV10 relaxation in VASP, with steps from PET-MAD (12 atoms): 423 s on 8 vCPUs (AMD EPYC).", "a search of the faces with the learned potential PET-MAD, 2 runs (48 atoms): 342 to 438 s each on 16 vCPUs (AMD EPYC).", "a film's r²SCAN+rVV10 relaxation in VASP, with steps from PET-MAD, 2 runs (48 atoms): 487 to 546 s each on 16 vCPUs (AMD EPYC).", "relaxations with the learned potential PET-MAD (48 atoms): 60 s on 8 vCPUs (AMD EPYC).", "a film's single points in VASP, in r²SCAN+rVV10, r²SCAN, PBEsol and the LDA, with Bader's charges by critic2 (48 atoms): 821 s on 16 vCPUs (Intel Xeon).", "a film's one-shot HSE06 single point in VASP, after one in r²SCAN+rVV10 (48 atoms): 555 s on 16 vCPUs (AMD EPYC).", "a film's HSE06 single point in VASP, after one in r²SCAN+rVV10 (48 atoms): 6,820 s on 32 vCPUs (AMD EPYC).", "a crystal's single points in VASP, in r²SCAN+rVV10, r²SCAN, PBEsol and the LDA, with Bader's charges by critic2, 2 runs (12 atoms): 119 to 148 s each on 8 vCPUs (AMD EPYC, Intel Xeon).", "a crystal's one-shot HSE06 single point in VASP, after one in r²SCAN+rVV10, 3 runs (12 atoms): 100 to 210 s each on 8 vCPUs (AMD EPYC, Intel Xeon).", "a crystal's HSE06 single point in VASP, after one in r²SCAN+rVV10, 2 runs (12 atoms): 886 to 904 s each on 16 vCPUs (AMD EPYC, Intel Xeon).", "a crystal's single points in VASP, in r²SCAN+rVV10, r²SCAN, PBEsol and the LDA, with Bader's charges by critic2 (12 atoms): 322 s on 16 vCPUs (AMD EPYC).", "a crystal's HSE06 single point in VASP, after one in r²SCAN+rVV10 (12 atoms): 929 s on 32 vCPUs (AMD EPYC)."]}